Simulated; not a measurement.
{"formula": "KB6", "space_group": "Pm-3m", "property": "relaxed structure and ground state", "method": {"name": "r²SCAN", "program": "dft", "in_general": "The crystal is relaxed with density functional theory in a plane-wave PAW code, using r²SCAN, a meta-GGA functional, with spin. DFT starts from a learned potential's guess (PET-MAD or PET-OMat) where that lies near the starting structure, and from the starting structure too where the guess goes far. A few collinear magnetic orders are tried wherever a moment survives, and the relaxation keeps the starting symmetry unless such an order lowers it. All this is at 0 K, for perfectly ordered crystals, without zero-point energy, spin–orbit coupling, a Hubbard U or long-range dispersion forces."}, "structure": {"cell": {"a": 4.211}, "sites": [["K", "1a", 0, 0, 0], ["B", "6f", 0.199, 0.5, 0.5]], "relaxed_in": "r²SCAN", "starting_structure": "a calculated one from the Materials Project", "before_relaxation": {"space_group": "Pm-3m", "cell": {"a": 4.212}, "sites": [["K", "1a", 0, 0, 0], ["B", "6f", 0.1989, 0.5, 0.5]]}}, "values": {"volume_Å3_per_atom": 10.66, "density_g_per_cm3": 2.31, "formation_energy_eV_per_atom": -0.081, "cohesive_energy_eV_per_atom": 5.51, "band_gap_eV": 0.0, "magnetic_order": "none"}, "notes_on_the_results": {"notes": ["Relaxed KB₆: space group Pm-3m, 7 atoms in the primitive cell, 10.66 Å³ per atom, 2.31 g/cm³", "Neighbours: K has 24 B at 3.09 Å. B has 5 B (1 at 1.68 and 4 at 1.79 Å) and 4 K at 3.09 Å.", "Formation energy: −0.081 eV per atom, from bcc K (space group Im-3m) and α-rhombohedral B (space group R-3m).", "Magnetism: no moments survive from a start with parallel spins.", "Band gap (r²SCAN): none, so it is a metal. The density of states at the Fermi level, averaged over about 0.1 eV, is 0.17 per eV per atom."]}, "run_times": {"this_calculation": ["r²SCAN single point, 4 runs (7 atoms): from 3 s (500 k-points, light settings) to 4 s (500 k-points, spin-polarised, light settings) on 4 vCPUs (AMD EPYC), summing to 15 s.", "r²SCAN relaxation (7 atoms, 500 k-points, 5 steps): 5 s on 4 vCPUs (AMD EPYC).", "r²SCAN single point with band energies (7 atoms, 686 k-points, bands at 118 k-points): 7 s on 4 vCPUs (AMD EPYC).", "Together these used 1.8 vCPU-minutes."]}}